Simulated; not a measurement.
{"formula": "Na4CeHo3S8", "space_group": "R-3m", "property": "magnetic ground state among collinear orders", "method": {"name": "r²SCAN", "program": "our DFT code", "known_error": "On compounds of Ce, Yb and the actinides in our tests, it told rightly whether a magnet has a net moment or is an antiferromagnet in 29 of 41, and gave moments to 30 of 43 that have no magnetic order. Its competing phases and elements may have used any of our builds. Put on one zero, their energies agreed within 0.13 meV per atom in nine of ten, but about one magnetic run in fifty ended in another state."}, "notes": ["The moments are spins alone, and a site's is that within a sphere whose radius is about 0.4 of its atom's shortest bond.", "Ho is calculated as trivalent, with its 4f electrons held in the core, so their moment and levels are left out. Its PAW file is pslibrary's, regenerated with an added f projector that was set by agreement with VASP.", "r²SCAN leaves the 4f electron of trivalent Ce at the Fermi level, which can make an insulator a metal. A partly filled 4f shell has several states in r²SCAN, and a calculation can end in one that is up to 0.1 eV per atom above the lowest.", "Beside the open 4f shell of trivalent Ce, Eu or Yb, the gap in r²SCAN usually opens at the 4f levels, and was 4 to 8 times too narrow in our tests on five oxides.", "The moment on Ce is the spin alone, without the orbital moment, which opposes the spin and is usually larger."], "caution": "Some of these results are doubtful; see the notes after them.", "values": {"magnetic_order_without_the_4f_moments_of_Ho": "ferromagnetic", "kind_of_order_is_decided_in_this_method": false, "net_moment_without_the_4f_moments_of_Ho_μB_per_formula_unit": 1.0, "magnetisation_without_the_4f_moments_of_Ho_T": 0.032, "site_moments_without_the_4f_moments_of_Ho_μB": {"Ce": 0.99}, "list_of_orders": [{"order": "spins opposed in 2/3 of the Ce–Ce pairs at 8.01 Å and 2/3 at 8.07 Å", "energy_meV_per_magnetic_atom": -0.2}, {"order": "spins opposed in 2/3 of the Ce–Ce pairs at 8.01 Å and 1/3 at 8.07 Å", "energy_meV_per_magnetic_atom": -0.1}, {"order": "parallel spins", "energy_meV_per_magnetic_atom": 0}, {"order": "spins opposed in none of the Ce–Ce pairs at 8.01 Å and all at 8.07 Å", "energy_meV_per_magnetic_atom": 0.0}]}, "structure": {"cell": {"a": 8.009, "c": 19.848}, "sites": [["Na", "3a", 0, 0, 0], ["Na", "9e", 0.5, 0, 0], ["Ce", "3b", 0, 0, 0.5], ["Ho", "9d", 0.5, 0, 0.5], ["S", "6c", 0, 0, 0.242], ["S", "18h", 0.1616, 0.8384, 0.0901]], "relaxed_in": "r²SCAN", "starting_structure": "a calculated one from the Alexandria database"}, "ground_state": {"method": "r²SCAN", "program": "our DFT code", "energy_above_hull_meV_per_atom": 8}, "notes_on_the_results": {"notes": ["By their coarse meshes of k-points, the list's energies can be several meV off.", "The magnetic order is undecided, since the lowest states are too close to rank with confidence. One of them has opposed spins and no net moment, and the values are for another. The spins lie 8.0 Å or more apart and hardly couple, so they would be paramagnetic at all but the lowest temperatures.", "No state is clearly lower than this one, of those found from five collinear starts. The list's distances and energies, per Ce, are from rougher runs with fewer k-points, on the structure relaxed from parallel spins. With the full k-points, and relaxed only where that promised a gain, the best other state lies 0.1 meV per Ce lower. That is so slight that parallel spins are shown by convention. The list leaves out the state without moments, which lies at +644."]}}